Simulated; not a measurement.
{"formula": "MnSi2", "space_group": "P4/mmm", "property": "surface energy and work function", "of": {"face": "(1 0 0)", "termination": "half a plane of Si, with Mn at 1.37 Å beneath it as cut"}, "method": {"name": "r²SCAN on a slab", "program": "dft", "known_error": "In our r²SCAN tests on four faces of Fe and Ni, work functions were 0.25 to 1.0 eV too low, and Fe's mean surface energy matched measurement; other magnets' are untested."}, "notes": ["The slab was started in the crystal's magnetic order, and no other was tried at the face.", "The surface stress is rough: in our test on one face of a metal, it went from 0.8 to 1.9 N/m with the mesh and the thickness.", "The moments are sizes, for each element's outermost atoms, however deep those lie. Each is within a sphere whose radius is about 0.4 of its atom's shortest bond, so a change in that bond at the face changes the value by that alone.", "The cut leaves half of one plane on each side, and a face that ends in a whole plane can have very different values.", "The slab is bare and stoichiometric. A learned potential (PET-OMat) chose its cut and starting positions, from which r²SCAN relaxed it. A reconstruction may have been missed, and no other thickness was tried.", "The remaining notes are on the crystal's structure and ground state.", "r²SCAN can give a metal moments that are too large, or that the real one lacks, and can choose the wrong order."], "values": {"surface_energy_J_per_m2": 1.9, "work_function_eV": 4.17, "tensile_surface_stress_averaged_over_directions_N_per_m": -1.3, "outer_atoms_move_out_from_slab_middle_A": {"Si": -0.17}, "moment_within_spheres_of_topmost_atoms_μB": {"Mn": 1.54}, "their_moment_within_spheres_in_the_crystal_μB": {"Mn": 0.78}}, "structure": {"cell": {"a": 2.738, "c": 5.118}, "sites": [["Mn", "1a", 0, 0, 0], ["Si", "2h", 0.5, 0.5, 0.2701]], "relaxed_in": "r²SCAN", "starting_structure": "a calculated one from the Alexandria database", "slab": {"atoms": 24, "thickness_A": 11.0, "surface_cell": {"a": 2.74, "b": 10.24, "gamma": 90.0}}}, "ground_state": {"method": "r²SCAN", "program": "dft", "energy_above_hull_meV_per_atom": 44, "magnetic_order": "antiferromagnetic"}, "notes_on_the_results": {"notes": ["The cut breaks 28.5 Mn–Si (2.38 Å), 21.4 Si–Si (2.74 to 2.77 Å) and 7.1 Mn–Mn (2.74 Å) bonds per nm², for the two new faces together.", "Another cut of this face gives 2.0 J/m², as the mean of its two sides."]}, "run_times": {"this_property": ["The learned potential PET-OMat, first guess at the structure, which DFT may not use (6 atoms): 12 s on 4 vCPUs (AMD EPYC).", "The learned potential PET-OMat, screening and relaxations of candidate slabs, 3 runs (at most 96 atoms): from 30 s (1 face) to 2.7 min (13 faces) on 16 vCPUs (Intel Xeon), summing to 3.9 min.", "r²SCAN relaxation in a fixed cell, 4 runs (spin-polarised, cell with vacuum, 6 steps): from 53 s (24 atoms, 56 k-points) to 2.1 min (30 atoms, 56 k-points) on 16 vCPUs (Intel Xeon), summing to 5.2 min.", "r²SCAN single point, 5 runs (spin-polarised): from 19 s (12 atoms, 1,400 k-points) to 74 s (24 atoms, 120 k-points, cell with vacuum) on 16 vCPUs (Intel Xeon), summing to 4.7 min.", "r²SCAN single point, 2 runs (6 atoms, spin-polarised): 29 s (2,700 k-points) and 33 s (2,880 k-points) on 4 vCPUs.", "Together these used 3.8 vCPU-hours.", "These runs were for 4 cuts of its faces together."]}}